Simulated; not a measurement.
{"compound": "Fe2(C9H20N3)2(hmds)2", "formula": "C30H76Fe2N8Si4", "g_per_mol": 773.0, "ligands_with_charges_guessed_from_their_bond_lengths": {"C9H20N3": "CCN(CC)C(=[N-])N(CC)CC, bound by 1 N to 2 metal atoms", "hmds": "C[Si](C)(C)[N-][Si](C)(C)C, bound by 1 N"}, "crystal": "The start is a measured structure (at 160 K, Scott D. Bunge et al., 2009, doi:10.1021/ic9007153; COD 4302930). As it's used here, it's in P-1 and is made of molecules, with 2 C30H76Fe2N8Si4 in a primitive cell.", "method": "Plane-wave PAW DFT in VASP 6.6.1, at 520 eV, without spin–orbit coupling. rev-vdW-DF2 relaxed the crystal, with its cell and in its starting symmetry unless a mode at Γ proved clearly unstable, and the free molecule. r²SCAN-D4, r²SCAN+rVV10 and, in all but the dearest crystals, PBE0-D4 are single points on those structures. The compound is taken to stay this crystal and to evaporate whole: melting, other crystal forms, the loss of a ligand and decomposition weren't calculated, so a value doesn't show that it can be sublimed. Each molecule is in a cube that keeps it over 9 Å from its images, with a dipole correction. The crystal's k-mesh is 2×2×1 for its energies, in a primitive cell of 8.7×12.4×21.0 Å, and repeats over at least 10.5 Å for its relaxation. PBE0's exact exchange is cut off at 7 Å in both phases. No other size of molecule was tried in the vapour. Its vibrations weren't calculated, so it has no vapour pressure, and the crystal's stability is untested.", "known_errors": ["In a check against measurements, rev-vdW-DF2 met our marks for enthalpies and temperatures, but missed our mark for changes between like compounds. They're mostly halides, carbonyls, cyclopentadienyls and β-diketonates, with no amide or alkoxide. Some vibrations, single points and gases' shapes were redone after its first scores.", "On 69 measured crystals the enthalpy's mean error was 13% in rev-vdW-DF2, 13% in r²SCAN-D4, 19% in r²SCAN+rVV10 and 11% in PBE0-D4, with biases of +8%, +3%, +17% and +3%. Part of that is the measurements', as two of one compound differ by 13% on average, in the 39 that have several. In rev-vdW-DF2 the change between 92 like pairs was off by 14 kJ/mol (81% of its mean size), with the right sign in 40 of the 53 changes of 10 kJ/mol or more.", "On 29, the kelvins at which a measured pressure is reached were off by 8%, 12%, 8% and 12%, in that order of methods, and the pressures by a mean 1.0, 1.6, 1.0 and 1.7 powers of ten. For the 16 metal-organics, hypothetical packings included, log10 of the calculated pressure over the measured one averaged +1.2, +1.9, +0.1 and +2.4, and 9 M(acac)3's entropies of sublimation were 12 to 20% too high, which r²SCAN+rVV10's high enthalpies offset.", "Hypothetical packings were off by 24% in 25 enthalpies and 15% in 6 temperatures, in rev-vdW-DF2. The worst temperature, ZrBr4's, was off by -44%.", "A second DFT program, our DFT code, repeated 44 early crystals' static energies on the same structures. It differed by a mean 1.5% in r²SCAN+rVV10, but was always lower in rev-vdW-DF2: by 4 to 7% for compounds with carbon, and by up to 18% for halides.", "In small crystals, 680 eV (six tested) or finer grids (five) moved the static energies by 0.6% at most. Another 3 Å on the least vacuum and the mesh's least repeat (eleven) moved them by up to 0.3%, or 2% in SbI3. A larger cell for the vibrations moved six crystals' entropies by up to 1.6%, and their lowest optical modes by up to 7%, but in 39 whose first cell had forces of over 0.04 eV/Å it moved the entropy by up to 6%, and in 17 of those a low mode by 10 to 58%. ", "For a random 30 early molecules of over 35 atoms, a longer search of the gas's shapes, from another seed, gained at most 0.6 kJ/mol (0.3% of the static energy). "], "spin": {"net_unpaired_electrons": "0 (opposed spins)", "about": "The lowest that a first search found in r²SCAN, for the molecule in its starting shape. It's held in both phases, with the crystal's molecules parallel. The others may differ in a metal's own spin, and so needn't be a ladder of couplings. A second search started with some metals' moments reversed or lowered, and the others are the lowest from both. The monomer's spin was chosen separately.", "others_in_kJ_per_mol_above_it": {"8": 45, "6": 94, "2 (partly opposed)": 107, "4": 143, "10": 300, "0": 455}}, "sublimation": [{"change": "Fe2(C9H20N3)2(hmds)2, crystal → Fe2(C9H20N3)2(hmds)2, gas", "static_energy_kJ_per_mol": {"rev-vdW-DF2": 191.8, "r²SCAN-D4": 163.9, "r²SCAN+rVV10": 193.3, "PBE0-D4": 155.6, "range": "37.7 kJ/mol, 21% of their mean size"}, "enthalpy_at_298_K_kJ_per_mol_guessed_as_2RT_less": {"rev-vdW-DF2": 186.8, "r²SCAN-D4": 158.9, "r²SCAN+rVV10": 188.3, "PBE0-D4": 150.6, "range": "37.7 kJ/mol, 22% of their mean size"}}, {"change": "1/2 Fe2(C9H20N3)2(hmds)2, crystal → FeC15H38N4Si2 (the monomer), gas", "static_energy_kJ_per_mol": {"rev-vdW-DF2": 243.8, "r²SCAN-D4": 230.8, "r²SCAN+rVV10": 249.2, "PBE0-D4": 215.7, "range": "33.5 kJ/mol, 14% of their mean size"}, "enthalpy_at_298_K_kJ_per_mol_guessed_as_2RT_less": {"rev-vdW-DF2": 238.9, "r²SCAN-D4": 225.9, "r²SCAN+rVV10": 244.2, "PBE0-D4": 210.7, "range": "33.5 kJ/mol, 15% of their mean size"}}], "parts_of_the_first_static_energy_kJ_per_mol": {"parting_the_rigid_molecules_in_rev-vdW-DF2": 199.5, "their_relaxing_in_the_gas_in_rev-vdW-DF2": -7.7, "the_D4_term_of_r²SCAN-D4": 125.0, "the_D4_term_of_PBE0-D4": 190.1}, "in_rev-vdW-DF2": {"mean_bonds_Å": {"measured": {"Fe–N": 1.949, "Fe to Fe (bridged, and perhaps no bond)": 2.632}, "relaxed_crystal": {"Fe–N": 1.908, "Fe to Fe (bridged, and perhaps no bond)": 2.435}, "gas": {"Fe–N": 1.909, "Fe to Fe (bridged, and perhaps no bond)": 2.442}}, "crystal": {"density_g_per_cm3": 1.189, "short_contacts_between_molecules_Å": {"C···H": 2.7, "H···H": 2.16, "C···C": 3.61}, "space_group": "P-1", "hall_symbol": "-P 1", "cell_Å_and_degrees": [8.748, 12.358, 20.985, 86.406, 79.915, 75.248], "fractional_sites": "Fe 0.2251 0.6546 0.2799; Fe 0.1795 0.8322 0.2202; Si 0.1129 0.4438 0.3312; Si 0.4328 0.4713 0.3609; Si 0.2882 0.9847 0.1060; Si 0.9761 0.0751 0.1983; N 0.1491 0.8171 0.4237; N 0.2832 0.9372 0.3592; N 0.3205 0.5253 0.1233; N 0.1380 0.6799 0.0873; N 0.2598 0.5160 0.3271; N 0.1479 0.9714 0.1733; N 0.1994 0.8019 0.3090; N 0.2094 0.6837 0.1905; C 0.2104 0.8501 0.3614; C 0.2221 0.6323 0.1364; C 0.1884 0.8345 0.5391; C 0.8784 0.8039 0.4043; C 0.5452 0.8818 0.2851; C 0.3799 0.0406 0.4367; C 0.3547 0.3723 0.0441; C 0.5745 0.5458 0.1554; C 0.1067 0.6236 0.9779; C 0.8517 0.7345 0.1383; C 0.2585 0.7874 0.4718; C 0.0320 0.7486 0.4307; C 0.3813 0.9643 0.2989; C 0.2383 0.0230 0.4089; C 0.2509 0.4401 0.1013; C 0.4479 0.4791 0.1620; C 0.2079 0.6651 0.0186; C 0.9954 0.7732 0.1016; C 0.2061 0.2897 0.3167; C 0.9757 0.4980 0.2700; C 0.9785 0.4538 0.4128; C 0.3882 0.4238 0.4483; C 0.5830 0.3484 0.3177; C 0.5427 0.5852 0.3571; C 0.4353 0.8466 0.0838; C 0.4095 0.0846 0.1205; C 0.1895 0.0379 0.0328; C 0.9014 0.0592 0.2875; C 0.8074 0.0726 0.1537; C 0.0080 0.2211 0.1837; H 0.1534 0.9266 0.5388; H 0.2782 0.8066 0.5714; H 0.0822 0.8044 0.5608; H 0.8270 0.8894 0.4228; H 0.7892 0.7543 0.4196; H 0.9001 0.8087 0.3512; H 0.6106 0.8753 0.3261; H 0.6179 0.9099 0.2420; H 0.5332 0.7979 0.2758; H 0.3381 0.1096 0.4713; H 0.4713 0.0630 0.3986; H 0.4384 0.9650 0.4621; H 0.3795 0.4262 0.0018; H 0.2939 0.3120 0.0298; H 0.4701 0.3233 0.0564; H 0.6250 0.5565 0.1042; H 0.6732 0.5016 0.1810; H 0.5242 0.6292 0.1765; H 0.1018 0.5367 0.9906; H 0.1579 0.6271 0.9262; H 0.9829 0.6762 0.9842; H 0.8227 0.6712 0.1108; H 0.7458 0.8058 0.1461; H 0.8753 0.6979 0.1859; H 0.3681 0.8146 0.4523; H 0.2952 0.6948 0.4758; H 0.0020 0.7331 0.4832; H 0.0883 0.6660 0.4084; H 0.3156 0.9690 0.2581; H 0.3956 0.0491 0.3043; H 0.1788 0.1024 0.3865; H 0.1485 0.0003 0.4471; H 0.1323 0.4828 0.0897; H 0.2299 0.3824 0.1428; H 0.5052 0.3936 0.1443; H 0.3953 0.4708 0.2135; H 0.3274 0.6077 0.0158; H 0.2254 0.7472 0.9986; H 0.0223 0.8378 0.1287; H 0.9684 0.8119 0.0549; H 0.2871 0.2753 0.2697; H 0.1127 0.2440 0.3172; H 0.2772 0.2529 0.3548; H 0.9102 0.5859 0.2794; H 0.8861 0.4481 0.2737; H 0.0401 0.4936 0.2199; H 0.8917 0.4021 0.4141; H 0.9088 0.5406 0.4227; H 0.0466 0.4255 0.4528; H 0.2986 0.4888 0.4779; H 0.4980 0.4031 0.4704; H 0.3412 0.3482 0.4522; H 0.5394 0.2716 0.3229; H 0.6955 0.3305 0.3379; H 0.6130 0.3660 0.2655; H 0.5943 0.6013 0.3066; H 0.6424 0.5594 0.3850; H 0.4651 0.6649 0.3764; H 0.5005 0.8115 0.1238; H 0.5245 0.8580 0.0413; H 0.3763 0.7837 0.0717; H 0.3338 0.1697 0.1303; H 0.5033 0.0896 0.0786; H 0.4699 0.0564 0.1627; H 0.1054 0.1207 0.0417; H 0.1206 0.9806 0.0211; H 0.2786 0.0459 0.9896; H 0.7963 0.1287 0.3032; H 0.9938 0.0598 0.3171; H 0.8650 0.9801 0.2984; H 0.8399 0.0867 0.1011; H 0.6996 0.1389 0.1714; H 0.7738 0.9921 0.1602; H 0.8953 0.2833 0.2011; H 0.1007 0.2347 0.2094; H 0.0431 0.2389 0.1318"}, "gas": {"Fe2(C9H20N3)2(hmds)2": {"search": "The learned potential OrbMol-v2 relaxed 40 shaken starts, with any groups turned, and no other isomer tried. DFT relaxed the shape that it has in the crystal's start, and the potential's lowest. They ended within 0.3 kJ/mol.", "ligand_atoms_at_bonding_distance": "Fe has 3 N (×2)", "dipole_D_in_r²SCAN": 0.01, "structure_Å": "Fe -0.921 -0.790 -0.138; Fe 0.921 0.790 0.138; Si -3.971 -1.430 -0.109; Si -1.962 -3.656 -0.778; Si 3.403 2.287 -1.007; Si 2.530 2.799 1.894; N 0.234 -2.271 2.930; N 2.405 -1.711 2.256; N -1.685 1.027 -3.147; N -0.954 2.956 -2.038; N -2.362 -2.025 -0.353; N 2.362 2.025 0.353; N 0.549 -0.829 1.080; N -0.549 0.829 -1.080; C 1.040 -1.569 2.043; C -1.040 1.569 -2.043; C 0.534 -3.920 4.810; C -1.444 -0.554 3.630; C 3.272 -2.204 -0.037; C 3.921 -2.803 3.944; C -2.932 1.864 -5.169; C -0.122 -0.789 -3.864; C -1.522 4.859 -3.586; C -1.705 3.547 0.272; C 0.560 -3.655 3.306; C -1.193 -1.931 3.027; C 3.342 -1.311 1.195; C 2.962 -1.661 3.616; C -2.927 1.626 -3.660; C -1.534 -0.407 -3.435; C -0.596 3.689 -3.262; C -0.615 3.650 -0.787; C -4.001 0.455 -0.023; C -4.738 -2.036 1.510; C -5.138 -1.945 -1.506; C -2.864 -4.914 0.310; C -2.384 -4.070 -2.575; C -0.112 -3.982 -0.592; C 5.103 1.486 -0.793; C 3.692 4.128 -1.335; C 2.675 1.546 -2.583; C 1.438 1.980 3.198; C 2.019 4.620 1.858; C 4.310 2.732 2.532; H 1.300 -3.338 5.343; H 0.720 -4.988 5.004; H -0.445 -3.670 5.246; H -0.977 -0.466 4.623; H -2.527 -0.385 3.738; H -1.039 0.237 2.983; H 4.040 -1.898 -0.765; H 2.290 -2.125 -0.525; H 3.446 -3.259 0.228; H 4.345 -2.656 4.950; H 4.759 -2.842 3.233; H 3.417 -3.780 3.926; H -2.168 2.593 -5.473; H -3.916 2.248 -5.482; H -2.749 0.931 -5.723; H 0.197 -0.203 -4.740; H -0.088 -1.857 -4.129; H 0.595 -0.617 -3.050; H -2.549 4.525 -3.796; H -1.149 5.396 -4.472; H -1.565 5.580 -2.755; H -2.665 3.928 -0.111; H -1.424 4.140 1.156; H -1.846 2.506 0.591; H 1.544 -3.896 2.883; H -0.173 -4.323 2.809; H -1.651 -2.700 3.669; H -1.672 -2.015 2.035; H 3.176 -0.254 0.920; H 4.350 -1.373 1.635; H 3.499 -0.696 3.727; H 2.123 -1.637 4.323; H -3.098 2.564 -3.115; H -3.764 0.948 -3.398; H -2.238 -0.634 -4.250; H -1.850 -1.005 -2.562; H -0.569 2.970 -4.090; H 0.438 4.071 -3.138; H 0.347 3.274 -0.393; H -0.461 4.707 -1.053; H -5.043 0.807 0.075; H -3.568 0.928 -0.918; H -3.441 0.825 0.851; H -4.809 -3.134 1.554; H -5.757 -1.629 1.624; H -4.149 -1.704 2.380; H -6.129 -1.483 -1.368; H -5.285 -3.037 -1.541; H -4.751 -1.630 -2.490; H -2.670 -4.732 1.380; H -2.526 -5.938 0.074; H -3.955 -4.885 0.160; H -3.457 -3.953 -2.790; H -2.108 -5.114 -2.800; H -1.830 -3.423 -3.274; H 0.475 -3.368 -1.295; H 0.103 -5.042 -0.814; H 0.257 -3.767 0.423; H 5.642 1.877 0.083; H 5.727 1.674 -1.683; H 5.018 0.394 -0.674; H 2.739 4.667 -1.465; H 4.286 4.265 -2.254; H 4.240 4.614 -0.513; H 2.597 0.449 -2.510; H 3.331 1.778 -3.440; H 1.671 1.935 -2.811; H 1.609 2.457 4.179; H 1.641 0.904 3.306; H 0.369 2.094 2.953; H 2.624 5.211 1.153; H 2.138 5.068 2.859; H 0.962 4.733 1.568; H 4.369 3.155 3.549; H 4.683 1.695 2.574; H 5.000 3.308 1.894"}, "FeC15H38N4Si2 (the monomer)": {"search": "The learned potential OrbMol-v2 relaxed 72 shaken starts, with its groups turned and its ligands swung about the metal. DFT relaxed the shape that it has in the crystal's start, and the potential's lowest. The first ended lower, by 1.5 kJ/mol. A longer search with the potential, from another seed, then proposed a form. DFT relaxed that, which lowered it by 1.1 kJ/mol.", "net_unpaired_electrons": 4, "ligand_atoms_at_bonding_distance": "Fe has 2 N", "dipole_D_in_r²SCAN": 3.57, "structure_Å": "Fe -0.308 0.150 0.295; Si -2.950 1.562 0.812; Si -1.216 0.473 3.178; N 0.901 -0.440 -0.863; N 1.770 -0.510 -3.058; N 2.820 -1.733 -1.338; N -1.576 0.770 1.510; C 1.772 -0.866 -1.697; C 3.394 1.393 -3.195; C -0.615 -0.784 -3.688; C 1.962 -4.010 -1.934; C 3.676 -0.712 0.756; C 3.037 -0.029 -3.634; C 0.566 0.171 -3.545; C 3.021 -2.932 -2.169; C 3.031 -1.928 0.100; C -3.385 3.153 1.727; C -4.470 0.448 0.801; C -2.533 1.998 -0.981; C -0.591 2.025 4.046; C -2.719 -0.170 4.119; C 0.149 -0.833 3.264; H 2.623 2.117 -3.498; H 4.349 1.705 -3.646; H 3.499 1.441 -2.100; H -0.376 -1.594 -4.393; H -1.498 -0.244 -4.065; H -0.877 -1.230 -2.718; H 1.958 -4.356 -0.890; H 2.151 -4.882 -2.579; H 0.959 -3.619 -2.170; H 4.653 -0.496 0.297; H 3.831 -0.895 1.831; H 3.035 0.175 0.650; H 2.947 -0.086 -4.732; H 3.842 -0.713 -3.337; H 0.818 0.595 -4.529; H 0.295 1.013 -2.880; H 4.029 -3.323 -1.950; H 3.010 -2.635 -3.226; H 2.078 -2.172 0.607; H 3.695 -2.800 0.207; H -3.679 2.951 2.770; H -4.230 3.666 1.240; H -2.531 3.848 1.748; H -4.776 0.175 1.823; H -4.265 -0.486 0.253; H -5.326 0.946 0.315; H -2.283 1.103 -1.577; H -1.684 2.699 -1.045; H -3.397 2.479 -1.471; H 0.305 2.421 3.540; H -0.323 1.814 5.095; H -1.353 2.820 4.047; H -3.533 0.573 4.137; H -2.457 -0.398 5.165; H -3.114 -1.090 3.659; H 0.429 -1.029 4.313; H 1.066 -0.508 2.742; H -0.173 -1.792 2.824"}}}, "doubts": ["Some of these results are doubtful; see the notes after them."], "notes_on_the_results": {"doubts": ["In the relaxed crystal Fe to Fe (bridged, and perhaps no bond) is over 4% from the measured length, so the spin, the functional or the measured structure may be wrong."]}, "run_times": ["r²SCAN single point on a molecule, to choose its spin, in VASP, 14 runs (120 atoms): 286 to 2,304 s each on 32 vCPUs (AMD EPYC, Intel Xeon).", "rev-vdW-DF2 relaxation of a crystal and its cell in VASP (240 atoms): 4,605 s on 32 vCPUs (AMD EPYC).", "single points on a crystal, up to r²SCAN+rVV10, in VASP (240 atoms): 3,735 s on 32 vCPUs (AMD EPYC).", "single points on a crystal, up to PBE0, in VASP (240 atoms): 25,587 s on 32 vCPUs (AMD EPYC).", "rev-vdW-DF2 single point on a molecule in its crystal's shape, in VASP (120 atoms): 780 s on 32 vCPUs (Intel Xeon).", "a search of a molecule's shapes, with the learned potential OrbMol-v2, 4 runs (60 to 120 atoms): 114 to 1,217 s each on 8 vCPUs (AMD EPYC, Intel Xeon).", "rev-vdW-DF2 relaxation of a molecule in VASP, 2 runs (120 atoms): 6,298 to 11,407 s each on 32 vCPUs (AMD EPYC).", "single points on a molecule, up to r²SCAN+rVV10, in VASP (120 atoms): 5,870 s on 32 vCPUs (AMD EPYC).", "single points on a molecule, up to PBE0, in VASP (120 atoms): 3,604 s on 32 vCPUs (AMD EPYC).", "r²SCAN single point on a molecule, to choose its spin, in VASP, 3 runs (60 atoms): 128 to 400 s each on 16 vCPUs (AMD EPYC, Intel Xeon).", "rev-vdW-DF2 relaxation of a molecule in VASP, 3 runs (60 atoms): 3,000 to 10,196 s each on 16 vCPUs (AMD EPYC, Intel Xeon).", "single points on a molecule, up to r²SCAN+rVV10, in VASP (60 atoms): 5,167 s on 16 vCPUs (Intel Xeon).", "single points on a molecule, up to PBE0, in VASP (60 atoms): 8,656 s on 16 vCPUs (Intel Xeon)."]}